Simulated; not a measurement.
{"formula": "MgZr2", "space_group": "I4/mmm", "property": "Bader charges", "method": {"name": "r²SCAN, with Bader's analysis of an all-electron density by linearised augmented plane waves (LAPW), on the structure that was relaxed by PAW", "program": "The DFT code, after a first analysis in the DFT code", "known_error": "LAPW is used since a first analysis by PAW showed a very flat density between the atoms. There a small change of the density can create, remove or multiply the electrons outside the atoms, and the DFT code warns that even a small error or strain can change an atom's charge by over 1 e. We give no figure for LAPW's own error, and these values are for one functional, one volume and one k-mesh, and for its default basis. A larger basis can still change or remove a faint maximum."}, "notes": ["A Bader charge is not an oxidation state: in a salt it's usually smaller, and in an alloy it also counts how the atoms share the space.", "Our own script averages the atoms' charges, and gives any maximum of the density on a bond between two like atoms of a non-metal or metalloid to those atoms.", "Electrons between the atoms, as in an electride, count as an atom's unless the density has a maximum there."], "caution": "The crystal's structure or ground state is in some doubt; see the notes after the results.", "structure": {"cell": {"a": 3.078, "c": 14.725}, "sites": [["Mg", "2a", 0, 0, 0], ["Zr", "4e", 0, 0, 0.3261]], "relaxed_in": "r²SCAN", "starting_structure": "a calculated one from the Alexandria database"}, "values": {"mean_charges_e": {"Mg": 1.03, "Zr": -0.46}, "mean_basin_volumes_Å3": {"Mg": 11.5, "Zr": 28.9}, "electrons_outside_the_atoms_per_formula_unit": 0.1}, "ground_state": {"method": "r²SCAN", "program": "dft", "energy_above_hull_meV_per_atom": 13, "magnetic_order": "none"}, "notes_on_the_results": {"notes": ["The density has maxima away from the nuclei, whose 0.10 electrons per formula unit belong to no atom.", "Those maxima are faint: on the way to a nearby nucleus the density falls by at most 0.2%. The charges of a formula unit's atoms add up to the electrons outside the atoms, and so depend on them too.", "No other run in this record confirms LAPW's figures.", "The remaining notes are on the crystal's structure and ground state.", "Learned potentials relaxed some other structures of this formula and put them higher, and DFT didn't calculate them, so one may still be lower."]}, "run_times": {"this_property": ["r²SCAN single point with Bader charges (3 atoms, 3,125 k-points): 41 s on 4 vCPUs (AMD EPYC).", "r²SCAN all-electron LAPW single point with Bader charges (3 atoms, 3,125 k-points): 2.2 min on 4 vCPUs (Intel Xeon).", "Together these used 12 vCPU-minutes."]}}